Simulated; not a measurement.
{"fragment": "CF2C(O)CC(CF)O", "formula": "C5O2F3", "face": "η₂-CuAl(001)", "about": "Part of a network of reactions for the thermal atomic layer deposition of CuAl on itself. The slab was cut from the crystal at rev-vdW-DF2's lattice (a = 12.064, b = 4.085, c = 6.914 Å), and is 11.3 Å thick, with its lowest 70% of atoms held and Al and Cu outermost. That cell is monoclinic, with β = 124.9°. In rev-vdW-DF2 it had the lowest surface energy of 43 endings of 6 low-index faces that aren't polar, each in its smallest cell, at chemical potentials midway between those of the film's equilibria with its two neighbouring solids. In rev-vdW-DF2's tests of this slab with Cl, CO and an adatom, a finer k-mesh than the energies' moved an energy of adsorption by up to 0.02 eV (1.6%), a wider cell (where the site was the same) by 0.01 eV (1.1%), and more held layers by 0.05 eV (3.6%), where the percentages are of those energies' mean size. The film is taken to be this form of the crystal, though it may grow in another, or be amorphous.", "method": "Plane-wave PAW DFT. rev-vdW-DF2 made the structures and vibrations, from starts that learned potentials proposed, and r²SCAN+rVV10, optB88-vdW and RPBE are single points on those structures. optB88-vdW is close kin to rev-vdW-DF2, so their agreement shows little, and RPBE has no dispersion, so it binds large fragments too weakly. A star marks what is adsorbed. Each fragment is alone in its cell on a clean face, where a film that grows is crowded and rough. Energies are electronic, with no zero-point energy unless they say so. The slab is Al72Cu66, with its lowest 96 atoms held, in a cell of 1.48 nm² by 27.5 Å, with a dipole correction. Its k-mesh is 2×2 shifted for structures and 3×3 shifted for energies, which are extrapolated from a Gaussian smearing of 0.2 eV. Each energy had a search for lower electronic states. rev-vdW-DF2's also tested for a magnet, and the other methods have spin only where it found one. Free molecules and solids were relaxed in rev-vdW-DF2 too, in cells and meshes of their own, and each method has one cutoff for them and the slab. Atoms count as bonded within 1.22 times the sum of their covalent radii plus 0.1 Å, and hollows of different stacking aren't told apart. Wavenumbers are with the slab held still, so by the reduced mass the stretch of a bond to one of its atoms is too low, by up to about half where that atom is much the lighter.", "search": "The learned potential PET-MAD relaxed 112 starts, which were made by docking it at random sites. It then tried 96 changes to the lowest. Another learned potential relaxed 144 more starts. DFT relaxed 4 of the proposed structures.", "known_errors": ["Against 9 binding energies of H, O and small molecules on Ru, Rh and Ir, derived from measurements, the mean absolute error was 0.33 eV (29% of the mean size) in rev-vdW-DF2, 0.49 (43%) in r²SCAN+rVV10, 0.33 (29%) in optB88-vdW and 0.29 (25%) in RPBE. In rev-vdW-DF2, all of them were too strong. RPBE's error is mostly that of NH₃ and two alkanes, which it binds too weakly or not at all. In rev-vdW-DF2, 7 differences between them of over 0.2 eV (0.61 on average) were 25% off, and 100% had the right sign. So rev-vdW-DF2 missed our pass mark (0.2 eV and 25%, with differences under 50% off and 85% right in sign). Trends between faces are barely tested. No measured case had a halogen, a precursor or a large ligand, or was on Mo or a compound.", "A random 75 early fragments were searched again, about three times as hard and from another seed. In rev-vdW-DF2 that found a state over 0.1 eV lower (3% of a mean formation energy) in 6 of them, by at most 0.8 eV. The larger ones among them had had about 50 to 65 starts on PET-MAD, where later ones have 112."], "first_starts_that_became_something_else_on_PET-MAD": {"CFC(O)CC(CF)O* + F*": 16, "cyclo[C(C(CF)(O))C(O)CF]* + F*": 6, "CC(O)CC(CF2)O* + F*": 6, "cyclo[C(C(CF2)(O))C(O)CF]*": 4, "others": 11}, "formation_energy_eV": {"reaction": "2 H2O(g) + 5 CH4(g) + 3 HF(g) → CF2C(O)CC(CF)O* + 13.5 H2(g)", "rev-vdW-DF2": 8.62, "r²SCAN+rVV10": 9.73, "optB88-vdW": 8.11, "RPBE": 11.07, "range": "2.96 eV, 32% of their mean size (1.62 eV without RPBE)", "signs": "agree"}, "in_rev-vdW-DF2": {"bonded": "O to 1 Al (×2); C to 1 Al and 1 Cu; C to 1 Al", "bonds_to_the_slab_Å": {"O1–Al(s)": [1.8], "C3–Al(s)": [2.0], "C3–Cu(s)": [2.12], "C5–Al(s)": [1.95], "O7–Al(s)": [1.77]}, "own_bonds_Å": {"O1–C2": 1.35, "C2–C3": 1.5, "C3–F4": 1.41, "C2–C5": 1.39, "C5–C6": 1.44, "C6–O7": 1.36, "C6–C8": 1.37, "C8–F9": 1.33, "C8–F10": 1.32}, "bader_charge_e": -3.11, "bader_charges_e": {"O1": -1.31, "C2": 0.56, "C3": -0.27, "F4": -0.63, "C5": -0.64, "C6": 0.64, "O7": -1.34, "C8": 1.14, "F9": -0.63, "F10": -0.63}, "work_function_eV": {"clean": 4.1, "with_it": 4.96}, "d_band_centre_of_the_bonded_atoms_when_clean_eV": -3.42, "largest_move_of_a_slab_atom_Å": 0.44, "poses_and_their_eV_above_it_on_the_structures_mesh": [["O to 1 Al (×2); C to 1 Al and 1 Cu; C to 1 Al", 0.0], ["O to 1 Al (×2); C to 1 Al and 1 Cu; C to 1 Al; C to 1 Cu", 0.06]], "structure_Å": "O1 0.00 0.00 1.75; C2 1.33 -0.23 1.79; C3 2.17 0.97 1.50; F4 3.01 1.28 2.59; C5 1.85 -1.51 1.90; C6 1.12 -2.66 2.37; O7 1.37 -3.89 1.82; C8 0.23 -2.61 3.40; F9 -0.40 -3.67 3.88; F10 -0.05 -1.53 4.11; Al(s) -0.67 -0.47 0.15; Cu(s) 3.60 0.88 -0.06; Al(s) 1.53 2.42 0.28; Al(s) 2.99 -1.54 0.31; Al(s) 0.75 -4.30 0.21"}, "doubts": ["Some of these results are doubtful; see the notes after them."], "notes_on_the_results": {"doubts": ["In DFT 2 of its 4 starts didn't stay whole, and the lowest of those became CC(O)CC(CF)O* + 2 F*, so this minimum may be a high and short-lived one, whose energy is no guide to how strongly the face binds it."]}, "run_times": ["a search for a fragment's poses with the learned potential PET-MAD (148 atoms): 1,337 s on 16 vCPUs (Intel Xeon).", "relaxations with a learned potential, and not DFT (148 atoms): 42 s on one shared H100.", "rev-vdW-DF2 relaxation of a slab, 5 runs (138 to 148 atoms): 83 to 1,598 s each on 16 vCPUs (AMD EPYC, Intel Xeon).", "rev-vdW-DF2 single point on a slab, with a search for lower electronic states, 4 runs (138 to 148 atoms): 97 to 1,364 s each on 16 vCPUs (AMD EPYC, Intel Xeon).", "r²SCAN+rVV10 single point on a slab, with a search for lower electronic states, 2 runs (138 to 148 atoms): 512 to 715 s each on 16 vCPUs (Intel Xeon).", "optB88-vdW single point on a slab, with a search for lower electronic states, 2 runs (138 to 148 atoms): 100 to 165 s each on 16 vCPUs (AMD EPYC, Intel Xeon).", "RPBE single point on a slab, with a search for lower electronic states, 2 runs (138 to 148 atoms): 74 to 79 s each on 16 vCPUs (AMD EPYC).", "rev-vdW-DF2 force constants of an adsorbate by finite differences in the DFT code, 2 runs (148 atoms): 873 to 1,022 s each on 16 vCPUs (AMD EPYC)."]}